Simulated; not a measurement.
{"formula": "La4Ge3", "space_group": "I-43d", "property": "shifts of the vibrations at Γ with pressure", "method": {"name": "harmonic modes at Γ, from force constants by perturbation theory in r²SCAN, in cells with 2% less and more volume, with the shape and atoms relaxed", "program": "The DFT code, with our own scripts for the modes and their slopes", "known_error": "In our only test on a metal, Sb, the slope was nearly twice the measured one, while in 14 insulators without moments, half of 62 measured slopes, all under 10 cm⁻¹ per GPa, were met within 0.4."}, "notes": ["A Grüneisen parameter is −d ln ν/d ln V, and a slope is that times the frequency over the bulk modulus, both at zero pressure and 0 K.", "In our tests, two codes' Grüneisen parameters differed by up to 0.15 for lines above 170 cm⁻¹, and mostly by up to 0.4 for those from 90 to 150, and none under 90 was compared. For a line near 90 cm⁻¹ that pressure softens fast, they were −5.9 and −4.4.", "In our tests on 20 non-magnetic metals in r²SCAN, 1.5 times the k-points along each axis changed the highest line's Grüneisen parameter by 3% or less in 18, and by 10 and 14% in the other two.", "The k-points can move a metal's low modes far: in our tests a denser mesh raised one by half in one metal, and made a large imaginary one real in another."], "caution": "Some of these results are doubtful; see the notes after them.", "values": {"highest_mode_slope_cm-1_per_GPa": 2.7, "highest_mode_gruneisen_parameter": 0.9, "least_gruneisen_parameter_of_modes_from_50_cm-1": 0.5, "modes": [{"frequency_cm-1": 56, "symmetry": "T2", "allowed_in": "Raman and infrared", "gruneisen_parameter": 2.0, "slope_cm-1_per_GPa": 2.1, "kinetic_energy_and_motion": "La 86%"}, {"frequency_cm-1": 58, "symmetry": "T1", "allowed_in": "neither Raman nor infrared", "gruneisen_parameter": 1.6, "slope_cm-1_per_GPa": 1.8, "kinetic_energy_and_motion": "La 90%"}, {"frequency_cm-1": 81, "symmetry": "T2", "allowed_in": "Raman and infrared", "gruneisen_parameter": 3.1, "slope_cm-1_per_GPa": 4.8, "kinetic_energy_and_motion": "Ge 51%, La 49%; stretches La–Ge"}, {"frequency_cm-1": 85, "symmetry": "E", "allowed_in": "Raman", "gruneisen_parameter": 2.9, "slope_cm-1_per_GPa": 4.7, "kinetic_energy_and_motion": "Ge 51%, La 49%; stretches La–Ge"}, {"frequency_cm-1": 87, "symmetry": "A1", "allowed_in": "Raman", "gruneisen_parameter": 1.2, "slope_cm-1_per_GPa": 2.1, "kinetic_energy_and_motion": "La 100%"}, {"frequency_cm-1": 90, "symmetry": "T1", "allowed_in": "neither Raman nor infrared", "gruneisen_parameter": 0.8, "slope_cm-1_per_GPa": 1.3, "kinetic_energy_and_motion": "La 90%"}, {"frequency_cm-1": 100, "symmetry": "A2", "allowed_in": "neither Raman nor infrared", "gruneisen_parameter": 2.5, "slope_cm-1_per_GPa": 4.9, "kinetic_energy_and_motion": "Ge 100%; stretches La–Ge"}, {"frequency_cm-1": 107, "symmetry": "T2", "allowed_in": "Raman and infrared", "gruneisen_parameter": 0.8, "slope_cm-1_per_GPa": 1.6, "kinetic_energy_and_motion": "La 68%, Ge 32%"}, {"frequency_cm-1": 109, "symmetry": "E", "allowed_in": "Raman", "gruneisen_parameter": 0.8, "slope_cm-1_per_GPa": 1.7, "kinetic_energy_and_motion": "La 51%, Ge 49%"}, {"frequency_cm-1": 117, "symmetry": "A2", "allowed_in": "neither Raman nor infrared", "gruneisen_parameter": 0.9, "slope_cm-1_per_GPa": 2.1, "kinetic_energy_and_motion": "La 100%"}, {"frequency_cm-1": 126, "symmetry": "T1", "allowed_in": "neither Raman nor infrared", "gruneisen_parameter": 0.6, "slope_cm-1_per_GPa": 1.6, "kinetic_energy_and_motion": "La 92%"}, {"frequency_cm-1": 127, "symmetry": "E", "allowed_in": "Raman", "gruneisen_parameter": 0.5, "slope_cm-1_per_GPa": 1.1, "kinetic_energy_and_motion": "La 100%"}, {"frequency_cm-1": 140, "symmetry": "T2", "allowed_in": "Raman and infrared", "gruneisen_parameter": 1.0, "slope_cm-1_per_GPa": 2.7, "kinetic_energy_and_motion": "Ge 83%, La 17%; stretches La–Ge"}, {"frequency_cm-1": 147, "symmetry": "T1", "allowed_in": "neither Raman nor infrared", "gruneisen_parameter": 1.2, "slope_cm-1_per_GPa": 3.3, "kinetic_energy_and_motion": "Ge 84%, La 16%; stretches La–Ge"}, {"frequency_cm-1": 159, "symmetry": "T2", "allowed_in": "Raman and infrared", "gruneisen_parameter": 0.9, "slope_cm-1_per_GPa": 2.7, "kinetic_energy_and_motion": "Ge 92%; stretches La–Ge"}, {"frequency_cm-1": 159, "symmetry": "T1", "allowed_in": "neither Raman nor infrared", "gruneisen_parameter": 0.9, "slope_cm-1_per_GPa": 2.7, "kinetic_energy_and_motion": "Ge 88%; stretches La–Ge"}], "bulk_modulus_GPa": 52}, "structure": {"cell": {"a": 9.397}, "sites": [["La", "16c", 0.0656, 0.0656, 0.0656], ["Ge", "12a", 0.375, 0, 0.25]], "relaxed_in": "r²SCAN", "starting_structure": "a calculated one from the Open Quantum Materials Database"}, "ground_state": {"method": "r²SCAN", "program": "dft", "energy_above_hull_meV_per_atom": 0, "magnetic_order": "none"}, "notes_on_the_results": {"notes": ["If it's really a metal, free electrons largely hide the infrared lines.", "A separate calculation of its harmonic spectrum, by frozen waves, found no imaginary mode at its own wavevectors.", "The remaining notes are on the crystal's structure and ground state.", "The ground state's bands, in r²SCAN, touch or overlap only slightly, and that functional can close a real gap."]}, "run_times": {"this_property": ["r²SCAN relaxation in a fixed cell, 3 runs (14 atoms, 6×6×6 k-mesh): from 12 s (1 step) to 32 s (3 steps) on 16 vCPUs, summing to 69 s.", "r²SCAN DFPT Γ-point phonons with their ground state, 3 runs (14 atoms, 6×6×6 k-mesh): 11 to 13 min each on 16 vCPUs (AMD EPYC), summing to 36 min.", "Together these used 9.8 vCPU-hours."]}}